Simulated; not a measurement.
{"formula": "ScZn12", "space_group": "I4/mmm", "property": "relaxed structure and formation energy", "method": {"name": "r²SCAN", "program": "dft", "known_error": "On alloys and other crystals with few anions or none in our tests, it missed measured formation enthalpies by 0.05 eV per atom and volumes by 1.5% on average."}, "notes": ["A learned potential took the relaxation's first steps, and DFT finished it. No distortion of lower symmetry was looked for, except any that an order of spins or orbitals brings, so the crystal may be unstable against one.", "The hull is built from a list of measured and predicted phases of these elements, in the same method. Most of those were relaxed by a learned potential and then loosely by DFT, which in a few left the potential's cell as it was.", "In our tests the cohesive energies of 22 transition metals missed by 0.4 eV per atom on average, and a compound carries its elements' errors in proportion.", "The states at the Fermi level are averaged over about 0.1 eV.", "A label such as Zn1 counts that element's sites, in the structure's order.", "The formation energy is relative to hcp Sc (ferromagnetic in r²SCAN, unlike the real metal; the moments lower it by about 40 meV per atom) and hcp Zn.", "Our list of phases has no other structure of this formula, so none was compared."], "values": {"formation_energy_eV_per_atom": -0.163, "energy_above_hull_meV_per_atom": 0, "cohesive_energy_eV_per_atom": 1.83, "band_gap_eV": 0.0, "states_at_fermi_level_per_eV_per_atom": 0.19, "unenhanced_sommerfeld_coefficient_mJ_per_K2_per_mol_of_atoms": 0.44, "density_g_per_cm3": 7.22, "volume_Å3_per_atom": 14.68, "magnetic_order": "none", "dimensions_of_bonding": 3, "is_polar": false, "nearest_neighbours_Å": {"Zn–Zn": 2.53, "Sc–Zn": 3.05}, "neighbours": {"Sc": "20 Zn (4 at 3.05, 8 at 3.15 and 8 at 3.31 Å)", "Zn1": "10 Zn (4 at 2.53, 2 at 2.55 and 4 at 2.66 Å) and 2 Sc at 3.31 Å [icosahedron]", "Zn2": "13 Zn at 2.56 to 3.13 Å and 1 Sc at 3.05 Å", "Zn3": "10 Zn at 2.53 to 2.81 Å and 2 Sc at 3.15 Å [distorted icosahedron]"}, "lowest_mixture_of_other_formulas": [{"formula": "Sc2Zn17", "space_group": "R-3m", "share_of_atoms": 0.731, "formation_energy_eV_per_atom": -0.212, "structure_is_by_analogy": true}, {"formula": "Zn", "share_of_atoms": 0.269}], "energy_above_that_mixture_meV_per_atom": -8}, "measured": ["Measured at an unlisted temperature: a = 8.814 Å and c = 5.140 Å (Izvestiya Akademii Nauk SSSR, Neorganicheskie Materialy 2, 1574, 1966; COD 1527690). The relaxed volume is 4.4% smaller. In the measured cell, the relaxed fractional coordinates put every atom within 0.08 Å of its measured place.", "Measured: volume 15.36 Å³/atom (diffraction)."], "structure": {"cell": {"a": 8.656, "c": 5.095}, "sites": [["Sc", "2a", 0, 0, 0], ["Zn", "8f", 0.25, 0.25, 0.25], ["Zn", "8i", 0.3519, 0, 0], ["Zn", "8j", 0.2858, 0.5, 0]], "relaxed_in": "r²SCAN", "before_relaxation": {"source": "a measured one from the Crystallography Open Database", "space_group": "I4/mmm", "cell": {"a": 8.814, "c": 5.14}, "sites": [["Sc", "2a", 0, 0, 0], ["Zn", "8f", 0.25, 0.25, 0.25], ["Zn", "8i", 0.361, 0, 0], ["Zn", "8j", 0.277, 0.5, 0]]}}, "notes_on_the_results": {"notes": ["The relaxed crystal is itself among the listed phases, one from the Materials Project, and the Materials Project or the COD lists a sample in its space group.", "No lower state came from starting with parallel or opposed spins."]}, "run_times": {"relaxation_and_ground_state": ["r²SCAN single point, 7 runs (13 atoms): from 11 s (192 k-points, light settings) to 55 s (160 k-points, spin-polarised, light settings) on 4 vCPUs (Intel Xeon), summing to 3.9 min.", "r²SCAN single point, 3 runs (26 atoms, spin-polarised, light settings): from 17 s (80 k-points) to 43 s (96 k-points) on 16 vCPUs (AMD EPYC), summing to 80 s.", "r²SCAN relaxation, 2 runs (13 atoms, 6 steps): 15 s (180 k-points) and 51 s (500 k-points) on 16 vCPUs (AMD EPYC).", "r²SCAN single point with band energies (13 atoms, 256 k-points, bands at 140 k-points): 14 s on 16 vCPUs (AMD EPYC).", "Together these used 58 vCPU-minutes."]}}